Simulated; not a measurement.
{"formula": "ZrP2", "space_group": "Pnma", "property": "vacancy", "of": {"defect": "P vacancy", "site": ["P", "4c", 0.108, 0.25, 0.4606], "charge": 0}, "method": {"name": "r²SCAN supercell, relaxed in a fixed cell", "program": "dft", "known_error": "In 25 pure metals the vacancy's energy was 0.3 eV from the measured one on average and up to 1.1 eV off; no alloy or metallic compound was checked, and of magnetic compounds only two oxides, whose O vacancies were 0.3 and 0.9 eV too high."}, "notes": ["It is in a supercell of 48 atoms that repeats every 9.6 Å.", "In the compound the chemical potential of P is at most its element's, and wherever it is lower, the vacancy costs less by as much.", "An element's sites are numbered in the order in which the structure lists them."], "values": {"formation_energy_with_its_atom_put_in_its_element_eV": 1.09, "the_same_with_no_atom_moved_eV": 1.3, "element_as": "black P (space group Cmce; measured enthalpies usually start from red P or else from white P, which lies higher)", "change_of_net_moment_muB": 0.0}, "structure": {"cell": {"a": 6.516, "b": 3.526, "c": 8.794}, "sites": [["Zr", "4c", 0.2186, 0.25, 0.1623], ["P", "4c", 0.097, 0.25, 0.8545], ["P", "4c", 0.108, 0.25, 0.4606]], "relaxed_in": "r²SCAN", "starting_structure": "a measured one from the Crystallography Open Database"}, "ground_state": {"method": "r²SCAN", "program": "dft", "energy_above_hull_meV_per_atom": 0, "magnetic_order": "none"}, "notes_on_the_results": {"notes": ["Of the sites that DFT relaxed, the cheapest is P2.", "Relaxing moves the nearest atoms: 4 P by 0.06 Å inwards on average; 4 Zr by under 0.01 Å on average.", "A learned potential (PET-OMat) gave DFT its first guess, and found no other low minimum by pushing the atoms around this vacancy. A further site was relaxed only with that potential, which puts P1 higher, though it can misrank them."]}, "run_times": {"this_property": ["The learned potential PET-OMat, relaxations of a supercell with a vacancy (47 atoms, 2 defect positions): 22 s on 16 vCPUs (AMD EPYC).", "r²SCAN relaxation in a fixed cell, 2 runs (16 k-points, 5 steps): 19 s (47 atoms) and 20 s (48 atoms) on 16 vCPUs (AMD EPYC).", "r²SCAN single point, 5 runs: from 8 s (47 atoms, 16 k-points) to 81 s (47 atoms, 6×6×6 k-mesh) on 16 vCPUs (AMD EPYC), summing to 2.6 min.", "r²SCAN single point (12 atoms, 64 k-points): 8 s on 4 vCPUs (AMD EPYC).", "Together these used 58 vCPU-minutes.", "Its runs, timed or not, include those on the perfect crystal, but not any shared ones behind its element's energy."]}}